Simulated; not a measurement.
{"formula": "NaLa6OsI12", "space_group": "R-3", "property": "electric field gradients and quadrupole couplings", "method": {"name": "r²SCAN+rVV10", "program": "dft", "known_error": "These runs use the DFT code's usual PAW data, as the ground state did."}, "notes": ["The gradients are for atoms at rest. Vzz is the tensor's principal value of largest size. A coupling is the size of eQVzz/h, for the isotope's tabulated quadrupole moment Q (Stone, IAEA, INDC(NDS)-0833, 2021). A site's number counts its element's sites in the structure's order.", "Spin–orbit coupling is left out, which can move the gradients at and beside Os and I. In our tests it moved some heavy elements' by next to nothing, and Bi's in Bi₂Se₃ by over half.", "We haven't compared a gradient at Os with measurement, so the known error doesn't cover it.", "The gradients are those of the magnetic state, whose order, uneven filling of the orbitals or slight distortion can give a site a gradient or an asymmetry that the structure's symmetry forbids. Where it makes a site's atoms differ, the largest is given. An NQR line leaves out the hyperfine field of that order, which would split it.", "The remaining notes are on the crystal's structure and ground state.", "With spin–orbit coupling a gap in r²SCAN+rVV10 is usually too narrow, so it needn't be nearer the real one than the gap without.", "r²SCAN+rVV10 can choose the wrong magnetic order, or give one to a crystal that really has none."], "caution": "Some of these results are doubtful; see the notes after them.", "values": {"sites": {"Na": {"Vzz_1e21_V_per_m2": 0.064, "asymmetry": 0.0, "isotope": "23Na", "quadrupole_coupling_size_MHz": 0.161, "highest_NQR_line_MHz": 0.081}, "La": {"Vzz_1e21_V_per_m2": 1.68, "asymmetry": 0.53, "isotope": "139La", "quadrupole_coupling_size_MHz": 8.39, "highest_NQR_line_MHz": 1.75}, "Os": {"Vzz_1e21_V_per_m2": -0.37, "asymmetry": 0.0, "Vzz_axis": "along c", "isotope": "189Os", "quadrupole_coupling_size_MHz": 7.76, "highest_NQR_line_MHz": 3.88}, "I1": {"Vzz_1e21_V_per_m2": -14.2, "asymmetry": 0.89, "isotope": "127I", "quadrupole_coupling_size_MHz": 236, "highest_NQR_line_MHz": 63.5}, "I2": {"Vzz_1e21_V_per_m2": 3.63, "asymmetry": 0.74, "isotope": "127I", "quadrupole_coupling_size_MHz": 60.4, "highest_NQR_line_MHz": 16.7}}}, "structure": {"cell": {"a": 16.133, "c": 11}, "sites": [["Na", "3a", 0, 0, 0], ["La", "18f", 0.0455, 0.1621, 0.3481], ["Os", "3b", 0, 0, 0.5], ["I", "18f", 0.0196, 0.5883, 0.1653], ["I", "18f", 0.0515, 0.1829, 0.8368]], "relaxed_in": "r²SCAN+rVV10", "starting_structure": "a measured one from the Crystallography Open Database"}, "ground_state": {"method": "r²SCAN+rVV10", "program": "dft", "energy_above_hull_meV_per_atom": 0, "magnetic_order": "antiferromagnetic"}, "notes_on_the_results": {"notes": ["By Löwdin's projections in the DFT code, Os's d orbitals hold 7.09 electrons, and dxy + dx²−y² − (dxz + dyz)/2 − dz² is +0.01, with z along the axis of Vzz. These counts move charge from anions to cations, so they compare only between sites with like neighbours, and to about 0.03 electron. A positive imbalance makes Vzz more positive, but uneven p orbitals, which aren't counted, often outweigh it.", "Where the asymmetry is near 1, Vzz's sign and axis say little.", "The remaining notes are on the crystal's structure and ground state.", "The ground state's band edges weren't searched for again with spin–orbit coupling, so its gap with that may be too wide.", "Where a spin is spread over several atoms, as here, the gap in r²SCAN+rVV10 was typically about half of HSE06's in our tests."]}, "run_times": {"this_property": ["r²SCAN+rVV10 single point with electric field gradients (40 atoms, 32 k-points, spin-polarised): 2.3 min on 16 vCPUs (Intel Xeon).", "r²SCAN+rVV10 single point (40 atoms, 32 k-points, spin-polarised): 4.1 min on 16 vCPUs (AMD EPYC).", "Together these used 1.7 vCPU-hours."]}}